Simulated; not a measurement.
{"formula": "MnGeS4", "space_group": "C2/m", "property": "electronic permittivity and Born charges", "method": {"name": "HSE06 perturbation theory, with the ions held, on the structure from r²SCAN+rVV10, in its magnetic order", "program": "dft", "known_error": "In our tests of HSE06 on 15 magnetic insulators, beside four in which it gave no value or didn't finish, the electronic permittivity was typically 6% from the measured one, and no crystal's mean error was much over 10%, except in two compounds of Eu, whose values were 20 and 51% too high, but no tested crystal was made of layers or chains."}, "notes": ["The indices and the reflectance, at normal incidence, hold well below the gap and above the vibrations, and the polarisability is by Clausius and Mossotti's relation. A single permittivity is a mean over directions, and the single index and the reflectance follow from the mean electronic permittivity. The principal indices are listed lowest first, and the birefringence is their spread.", "Tensors have x along a and y in the plane of a and b, and a Born tensor is that of the atom at its site's listed position, with a row for each direction of the field. An element's sites are numbered in the structure's order.", "The structure's stability wasn't tested in HSE06.", "The remaining notes are on the crystal's structure and ground state.", "Without a U, the gap in r²SCAN+rVV10 of a compound with moments on an open d shell can be several times too narrow.", "r²SCAN+rVV10 can choose the wrong magnetic order, or give one to a crystal that really has none."], "caution": "Some of these results are doubtful; see the notes after them.", "values": {"electronic_permittivity": 10.3, "refractive_index": 3.21, "principal_refractive_indices": [2.41, 3.424, 3.654], "birefringence": 1.244, "reflectance_below_the_gap": 0.275, "electronic_polarisability_Å3_per_formula_unit": 20.7, "electronic_permittivity_tensor": [[7.14, 0, -2.47], [0, 13.4, 0], [-2.47, 0, 10.4]], "born_charges_e": [{"site": "Mn", "mean": 2.54, "tensor": [[0.72, 0, -0.92], [0, 4.51, 0], [-0.59, 0, 2.39]]}, {"site": "Ge", "mean": 4.05, "tensor": [[2.49, 0, -2.23], [0, 4.69, 0], [-2.74, 0, 4.98]]}, {"site": "S1", "mean": -1.71, "tensor": [[-0.82, 0, 0.99], [0, -1.82, 0], [0.81, 0, -2.48]]}, {"site": "S2", "mean": -1.59, "tensor": [[-0.78, 0, 0.58], [0, -2.78, 0], [0.85, 0, -1.2]]}]}, "structure": {"cell": {"a": 12.874, "b": 3.387, "c": 5.877, "beta": 116.56}, "sites": [["Mn", "2a", 0, 0, 0], ["Ge", "2d", 0, 0.5, 0.5], ["S", "4i", 0.1171, 0, 0.4422], ["S", "4i", 0.3849, 0, 0.0488]], "relaxed_in": "r²SCAN+rVV10", "starting_structure": "a calculated one from the Alexandria database"}, "ground_state": {"method": "r²SCAN+rVV10", "program": "dft", "energy_above_hull_meV_per_atom": 58, "magnetic_order": "antiferromagnetic"}, "notes_on_the_results": {"notes": ["Those differ slightly, which adds to the error of any difference between the runs, and can by itself fail a check.", "The field's first k-mesh was too coarse, so HSE06's response is from a finer one.", "Light that passes straight through the layers has indices of 3.423 and 3.654, which differ by 0.231.", "Where the gap without exact exchange is narrow or closed, as it is here, HSE06's electronic permittivity can be far off."]}, "run_times": {"this_property": ["HSE06 single point (12 atoms, 40 k-points, spin-polarised): 25 s on 16 vCPUs (Intel Xeon).", "HSE06 DFPT permittivity and Born charges with their ground state (12 atoms, 40 k-points, spin-polarised): 25 min on 32 vCPUs (Intel Xeon).", "PBEsol+U single point, 12 runs (12 atoms, spin-polarised): from 7 s to 17 s (both of those: 48 k-points) on 4 vCPUs (Intel Xeon), summing to 2.4 min.", "PBEsol+U single point (12 atoms, 225 k-points, spin-polarised): 5 s on 16 vCPUs (AMD EPYC).", "PBEsol+U search for the lowest filling of the orbitals, 2 runs (12 atoms, 24 k-points, spin-polarised, light settings): 12 to 14 s each on 4 vCPUs (Intel Xeon).", "PBEsol+U single point with band energies, 3 runs (12 atoms, 225 k-points, spin-polarised): from 5 s (bands at 37 k-points) to 22 s (bands at 30 k-points) on 16 vCPUs, summing to 48 s.", "HSE06 DFPT permittivity and Born charges with their ground state (12 atoms, 180 k-points, further k-points of its own for the field's response, spin-polarised): 21 min on 32 vCPUs (Intel Xeon).", "Together these used 25 vCPU-hours."]}}